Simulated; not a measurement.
{"formula": "Cu2CdSnTe3S", "space_group": "Cm", "property": "point defect", "of": {"defect": "Sb on Sn's site"}, "method": {"name": "r²SCAN+rVV10 supercell at one k-point, searched from several starting structures in PBEsol, corrected for its size, and set against HSE06's band edges", "program": "VASP 6.6.1, with our DFT code for the band edges and the permittivity, and pydefect 0.10.1 for the correction"}, "notes": ["Charges from +1 to −1 were calculated, in a supercell of 48 atoms whose images lie 11.3 Å apart. There, at one mean-value k-point, away from Γ, VASP relaxed eleven defect structures with PBEsol, and then, with r²SCAN+rVV10, the best at each charge that the defect held. A relaxation stops, often at its first step in the second functional, once it is predicted to gain under 4 meV more in the first or 8 meV in the second, and that gain is counted. One that runs out of steps may have up to 50 meV left. The size correction (after Kumagai and Oba) uses a static permittivity of 12.5 to 14.3 by axis, from our DFT code's perturbation theory with r²SCAN. That functional gives this crystal a direct gap of only 0.22 eV, so the permittivity is a rough one, from a coarse k-mesh that avoids the points of high symmetry.", "The remaining notes are on the crystal's structure and ground state.", "The ground state's two gaps alone don't show whether spin–orbit coupling has inverted the bands.", "r²SCAN+rVV10 puts Cu's and Ag's filled d levels too high, so such a compound's gap is typically 0.6 to 1.1 eV too narrow, and can close."], "caution": "Some of these results are doubtful; see the notes after them.", "structure": {"cell": {"a": 8.544, "b": 8.569, "c": 7.3, "beta": 125.2}, "sites": [["Cu", "4b", 0, 0.2241, 0], ["Cd", "2a", 0.4687, 0, 0.4588], ["Sn", "2a", 0.0053, 0, 0.4693], ["Te", "2a", 0.6062, 0, 0.1873], ["Te", "4b", 0.1336, 0.25, 0.763], ["S", "2a", 0.101, 0, 0.2046]], "relaxed_in": "r²SCAN+rVV10", "starting_structure": "a calculated one from the Open Quantum Materials Database"}, "values": {"host_band_gap_eV": 0.73, "stable_charges": [1, 0], "transition_levels": [{"charges": "+1/0", "above_valence_band_eV": 0.39, "below_conduction_band_eV": 0.34}], "formation_energy_with_fermi_level_at_valence_band_top_eV": {"+1": 0.4, "0": 0.79, "-1": 1.56}, "formation_energy_with_fermi_level_in_mid_gap_eV": 0.76, "growth_for_these_energies": {"favours_the_defect": "most", "chemical_potentials_from_elements_at_0_K_eV": {"Sb": 0.0, "Sn": -0.35}, "in_equilibrium_with": ["the phases into which the crystal would decompose, in its place", "elemental Cu", "solid SnTe from the Materials Project", "solid Cu₅Sn₂Te₇ from the Materials Project", "solid SnSb₆Te₁₀ (structure by analogy)"]}, "unpaired_electrons": {"+1": 0, "0": 1}, "capture_of_a_carrier": {"charge_before": 0, "captures": "hole", "zero_phonon_line_eV": 0.39, "relaxation_energy_eV": 0.12, "mean_phonon_energy_meV": 19, "huang_rhys_factor": 6.4, "classical_barrier_to_nonradiative_capture_eV": 0.15, "emission_peak_if_radiative_eV": 0.27, "emission_width_at_300_K_eV": 0.19}}, "ground_state": {"method": "r²SCAN+rVV10", "program": "our DFT code", "energy_above_hull_meV_per_atom": 32, "magnetic_order": "none"}, "notes_on_the_results": {"notes": ["Aligned by the mean electrostatic potential, HSE06's valence-band top lies 0.44 eV below r²SCAN+rVV10's, and its conduction-band bottom 0.11 eV above r²SCAN+rVV10's, whose gap is 0.18 eV with the supercell's settings. These values leave out spin–orbit coupling, which narrows the ground state's gap by 0.08 eV. Unless it is said below, a deep level stays put while those edges move, so its depth changes by that edge's shift.", "No negative state was found to be stable in the gap (though the crossing (0/−1) lies only 0.04 eV inside the conduction band).", "At a charge of +1, it has 1 S at 2.54 Å and 3 Te at 2.80 to 2.83 Å, where Sn had 1 S at 2.49 Å and 3 Te at 2.78 Å. At a charge of 0, with one unpaired electron and 55% of the atoms' spin on one S and three Te, it has 1 S at 2.65 Å and 3 Te at 2.86 to 2.89 Å, where Sn had 1 S at 2.49 Å and 3 Te at 2.78 Å.", "These energies put the crystal 32 meV per atom above its competing phases of other formulas, so it is taken as level with them, which narrows the chemical potentials' range or fixes them.", "At a charge of 0 the defect can capture a hole from the valence-band top, which frees 0.39 eV. The atoms then move, by 3.1 amu^½ Å in mass-weighted distance, and give 0.12 eV to phonons, so the emission peaks at 0.27 eV. By the forces that set off that motion, the phonons' mean energy is 19 meV, and so the Huang–Rhys factor is 6.4. That makes the band 0.11 eV wide at half its height in the cold, and 0.19 eV at 300 K. The two states' parabolas cross 0.15 eV up, which is the classical barrier to capture without light. Any error in HSE06's gap passes into these energies. Stiff modes rule the phonons' mean energy, so the Huang–Rhys factor is a lower bound. In our tests in GaN, this method's emission peaks were 0.15 to 0.9 eV too low.", "Not every starting structure settled in the search for a distortion that traps an electron at a charge of +1, so a lower state at a charge of 0 may have been missed.", "The level (+1/0) lies inside r²SCAN's own valence band, and would leave the gap if it moved with that edge to HSE06's. Only the nearest neighbours are listed, so longer bonds may be left out."], "on_the_method": {"known_error": "Twenty donors' levels were 0.15 eV from measured ones on average, but the seven deeper than 0.1 eV were 0.4 off and the worst 1.4; formation energies were 0.5 eV off for Schottky and Frenkel pairs, nearly all in halides, and a like calculation of neutral oxygen vacancies was 0.8 eV off."}}, "run_times": {"this_property": ["Our DFT code, r²SCAN single point, 2 runs (8 atoms): 8 s (45 k-points) and 16 s (180 k-points) on 4 vCPUs (AMD EPYC).", "Our DFT code, r²SCAN single point with band energies (8 atoms, 5×5×5 k-mesh, bands at 172 k-points): 20 s on 16 vCPUs (AMD EPYC).", "Our DFT code, r²SCAN single point with band energies, 2 runs (8 atoms, 5×5×5 k-mesh): 13 s (bands at 10 k-points) and 15 s (bands at 15 k-points) on 4 vCPUs (AMD EPYC).", "Our DFT code, HSE06 single point with band energies, 2 runs (8 atoms, 75 k-points): 96 s (bands at 5 k-points) and 2.2 min (bands at 3 k-points) on 16 vCPUs.", "Our DFT code, HSE06 single point (8 atoms, 75 k-points): 1.9 min on 16 vCPUs (Intel Xeon).", "Our DFT code, r²SCAN single point with band energies (8 atoms, 100 k-points, bands at 4 k-points): 23 s on 4 vCPUs (Intel Xeon 6975P-C).", "Our DFT code, r²SCAN DFPT permittivity and Born charges with their ground state (8 atoms, 45 k-points): 7.6 min on 4 vCPUs (AMD EPYC 9R45).", "Our DFT code, r²SCAN DFPT Γ-point phonons with their ground state (8 atoms, 45 k-points): 41 min on 4 vCPUs (Intel Xeon 6975P-C).", "pydefect, finite-size charge corrections, 15 runs: 2 to 3 s each on 4 vCPUs (AMD EPYC), summing to 35 s.", "Its runs, timed or not, include those on the perfect crystal, and any on an element, but not those behind its hull of competing phases."]}}